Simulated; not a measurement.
{"formula": "CeRu2CP", "space_group": "Cmcm", "property": "plasma frequency and Fermi velocity", "method": {"name": "r²SCAN", "program": "The DFT code and BoltzTraP2 26.3.1", "known_error": "In our tests on 28 metals, its plasma frequencies missed the measured ones by 13% in the median and were mostly too high, most of all in the magnets Fe and FeSn, at 1.7 and 2.6 times the measured."}, "notes": ["BoltzTraP2 interpolated the bands from 1418 irreducible k-points. The sums over the Fermi surface are at 300 K, without spin–orbit coupling. The plasma frequency is Drude's, unscreened. All electrons are taken to have one mean free path λ, which isn't calculated. Correlations that make electrons heavier are left out.", "These are the figures of the magnetic order that is given, and can change much with that order.", "Where Ce's 4f states lie at the Fermi level, their correlation can make the real velocity and plasma frequency far lower.", "The remaining notes are on the crystal's structure and ground state.", "r²SCAN leaves the 4f electron of trivalent Ce at the Fermi level, which can make an insulator a metal. A partly filled 4f shell has several states in r²SCAN, and a calculation can end in one that is up to 0.1 eV per atom above the lowest.", "r²SCAN can give a metal moments that are too large, or that the real one lacks, and can choose the wrong order."], "caution": "The crystal's structure or ground state is in some doubt; see the notes after the results.", "structure": {"cell": {"a": 3.876, "b": 11.026, "c": 7.073}, "sites": [["Ce", "4c", 0, 0.4509, 0.25], ["Ru", "8f", 0, 0.1662, 0.0534], ["C", "4a", 0, 0, 0], ["P", "4c", 0, 0.7281, 0.25]], "relaxed_in": "r²SCAN", "starting_structure": "a calculated one from the Materials Project"}, "values": {"plasma_frequency_eV": 2.04, "rms_fermi_velocity_1e5_m_per_s": 2.48, "resistivity_times_mean_free_path_1e-16_ohm_m2": 32.7, "lowest_plasma_frequency_eV": 1.59, "highest_plasma_frequency_eV": 2.45, "resistivity_times_mean_free_path_along_best_axis_1e-16_ohm_m2": 26.5, "resistivity_times_mean_free_path_along_worst_axis_1e-16_ohm_m2": 48.7}, "ground_state": {"method": "r²SCAN", "program": "dft", "energy_above_hull_meV_per_atom": 0, "magnetic_order": "antiferromagnetic", "kind_of_order_is_decided_in_this_method": false}, "notes_on_the_results": {"notes": ["The plasma frequency is 2.45 eV along c, 2.00 along b and 1.59 along a, with a root mean square of 2.04. On their own k-mesh, these sums have 0.39 states per eV and atom at the Fermi level.", "The resistivity times λ is 26.5 × 10⁻¹⁶ Ω m² along c, 30.0 along b and 48.7 along a, with a harmonic mean of 32.7.", "The remaining notes are on the crystal's structure and ground state.", "The magnetic order is undecided, since the lowest states are too close to rank with confidence."]}, "run_times": {"this_property": ["r²SCAN single point with band energies, 10 runs (20 atoms, 378 k-points, spin-polarised): from 2.8 min (bands at 78 k-points) to 4.2 min (bands at 472 k-points) on 16 vCPUs (AMD EPYC), summing to 36 min.", "BoltzTraP2, band interpolation and Boltzmann transport, 4 runs (20 atoms): from 4 s (20 bands, 78 irreducible k-points) to 11 s (22 bands, 1,418 irreducible k-points) on 4 vCPUs (Intel Xeon), summing to 25 s.", "Together these used 9.5 vCPU-hours."]}}